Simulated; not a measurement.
{"formula": "SiP2O7", "space_group": "Pa-3", "property": "relaxed structure and ground state", "method": {"name": "vdW-DF3-opt2", "program": "VASP 6.6.1", "in_general": "The crystal is relaxed with density functional theory in VASP, a plane-wave PAW code, using vdW-DF3-opt2, a nonlocal van der Waals functional, with spin. DFT starts from a learned potential's guess (PET-MAD or PET-OMat) where that lies near the starting structure, and from the starting structure too where the guess goes far. A few collinear magnetic orders are tried wherever a moment survives, and the relaxation keeps the starting symmetry unless such an order lowers it. All this is at 0 K, for perfectly ordered crystals, without zero-point energy, spin–orbit coupling or a Hubbard U. VASP gives the energies, forces and stresses, and our own optimiser moves the atoms and the cell, with the stress corrected for the finite cutoff.", "caveats": ["This is the small average cell, with straight P–O–P links. The real cubic crystal has a cell 27 times as large, in which most are bent."]}, "values": {"volume_Å3_per_atom": 11.31, "density_g_per_cm3": 2.97, "formation_energy_eV_per_atom": -2.376, "band_gap_eV": 5.62, "least_direct_gap_eV": 5.62, "magnetic_order": "none"}, "structure": {"cell": {"a": 7.677}, "sites": [["Si", "4a", 0, 0, 0], ["P", "8c", 0.3796, 0.3796, 0.3796], ["O", "4b", 0.5, 0.5, 0.5], ["O", "24d", 0.0613, 0.6923, 0.3923]], "relaxed_in": "vdW-DF3-opt2", "starting_structure": "a calculated one from the Materials Project", "before_relaxation": {"space_group": "Pa-3", "cell": {"a": 7.734}, "sites": [["Si", "4a", 0, 0, 0], ["P", "8c", 0.381, 0.381, 0.381], ["O", "4b", 0.5, 0.5, 0.5], ["O", "24d", 0.0609, 0.6952, 0.3988]]}}, "notes_on_the_results": {"notes": ["Relaxed SiP₂O₇: space group Pa-3, 40 atoms in the primitive cell, 11.31 Å³ per atom, 2.97 g/cm³", "Neighbours: Si has 6 O at 1.76 Å [SiO₆ octahedron]. P has 4 O (3 at 1.51 and 1 at 1.60 Å). O1 has 2 P at 1.60 Å (180° apart). O2 has 1 P at 1.51 Å and 1 Si at 1.76 Å (P–O–Si 156°).", "Formation energy: −2.376 eV per atom, from Si (space group Fd-3m), black P (space group Cmce; measured enthalpies start from red P or else from white P, which lies higher) and O₂ molecules.", "Magnetism: no moments survive from a start with parallel spins.", "Band gap (vdW-DF3-opt2): 5.62 eV, direct, at Γ."]}, "run_times": {"this_calculation": ["The learned potential PET-MAD, first guess at the structure, which DFT may not use (40 atoms): 16 s on 4 vCPUs (AMD EPYC).", "VASP, vdW-DF3-opt2 single point, 2 runs (40 atoms): 88 s (3×3×3 k-mesh, spin-polarised, light settings) and 2.2 min (54 k-points) on 32 vCPUs (AMD EPYC).", "The learned potential PET-OMat, finite-difference Hessian to precondition DFT's relaxation (40 atoms): 12 s on 4 vCPUs (AMD EPYC).", "VASP, vdW-DF3-opt2 relaxation (40 atoms, 3×3×3 k-mesh, 3 steps): 4.0 min on 32 vCPUs (AMD EPYC).", "VASP, vdW-DF3-opt2 single point with band energies (40 atoms, 3×3×3 k-mesh, bands at 17 k-points): 2.1 min on 32 vCPUs (Intel Xeon).", "Together these used 5.2 vCPU-hours."]}}